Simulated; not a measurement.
{"defect": "In in place of Si", "passivant": "H", "place": "3.0 Å into the Si from interface 1, the upper (001) face of Si under HfO₂", "stack": "HfO₂ on Si(001)", "series": ["H beside an impurity on one Si site of Si (at Si85) in a stack of HfO₂ on Si(001), by the impurity"], "model": "The clean cell has 237 atoms and is 10.9 × 10.9 Å in the plane. It repeats 17 Å of Si and 14 Å of amorphous HfO₂, with no vacuum. The cell is a periodic stack of 17 Å of Si(001), at its own r²SCAN lattice in the plane, and 14 Å of amorphous HfO₂, of about 10.0 g/cm³. The channel's two faces have 24 Si–O and 4 Si–H bonds, and 2 Si–Si between their own atoms. The film has just enough oxygen to close every shell. The learned potentials NEP89 and PET-MAD melted the film and cooled it over about 160 ps, with restraints that kept the faces' chosen bonds, the layers and a small dipole, and kept it from crystallising. It was chosen from several such quenches for a clean gap and a weak field in the channel, in r²SCAN. r²SCAN made and undid 24 defects in it, to let it settle, and relaxed its atoms and its period. A real interface has many local structures, and this is only one model.", "method": "Plane-wave PAW DFT in our DFT code, with waves that fade out about a cutoff of 510 eV and end at 561, the one k-point (¼, ¼, ¼) and 0.01 eV of Gaussian smearing. The meta-GGA r²SCAN and the screened hybrid HSE06 each relaxed all the atoms, at a fixed lattice. The learned potential PET-MAD, which knows no charge, relaxed 46 starts of the bare defect and 76 with the passivant, and proposed their forms. Rough neutral single points, and then the relaxed states' orbitals, suggested which charges could be stable with the Fermi level between about -0.3 and 1.4 eV on HSE06's scale below. No charge past ±4 was tried, nor past ±2 in a cell that differs from the clean one only by an O atom or an added H. r²SCAN relaxed the likeliest forms, and any that were built by rule, with the charge +1, 0 or −1 when bare and +2, +1, 0, −1 or −2 with the passivant. In each charge that the bare defect or the passivated one held, it also relaxed any new form among the lowest two that another learned potential found from those forms and 32 or more distortions. For the bare and the passivated defect that search had two rounds, whose starts and forms are counted together, repeats included. The second had more and other distortions, and handed up to twice as many forms to r²SCAN. HSE06 relaxed the lowest of them, and further starts. Each charge's lowest state was then solved again with a free spin and a search for lower electronic states. A charge counts only if it stays at the defect, and its periodic images are removed by this study's own solution of Komsa and Pasquarello's model for layered dielectrics. The single points are only of the charges that HSE06 holds. So small a cell can't show a shallow level. A layer's band edges are calculated apart, in the same functional on a k-mesh, and lined up by the potential at its inner atoms. They are the bulk material's, and lack a thin layer's confinement, though a monolayer's are those of the lone sheet. A crystal's have r²SCAN's shift from spin–orbit coupling, which nothing else has, and a glass's lie in the tails of its bands. No energy has vibrations or temperature.", "known_errors": "Against 10 measured activation energies of H₂'s reaction with dangling bonds and of the H's loss, with zero-point terms, HSE06 was 0.35 eV off on average (16% of their size). That missed our marks, but beat predicting no change between like cases. The others' mean misses were: HISS 0.36 eV (17%), r²SCAN 0.39 eV (18%). At the Si and Ge of a channel, its barriers counted from H₂ in the gas were on average 0.33 eV too low (21%), and its energies to free an H atom 0.48 eV too high (18%). Some of the measured barriers count from H₂ dissolved in the oxide, which could move that first error by 0.1 eV (6%) either way. Those are all in Si, SiGe, SiC or SiO₂, and no other material's, passivant's or step's energy was checked. r²SCAN's anharmonic X–H stretches were on average 2.6% from 12 measured ones, some of them on free surfaces. That failed our check, as it did no better between like cases than predicting no change. Against 10 measured levels of dangling bonds at Si and SiC under SiO₂, HSE06 was 0.58 eV off on average (28% of the gap). That failed our check, as it did no better between like cases than predicting no change. On Si its +1/0 levels were on average 0.31 eV too low (28%), and its 0/−1 levels 0.13 eV too high (12%). On SiC those of a C adatom over a second-layer C, which may not be the measured centre, were 2.01 eV too high (62%). Against 46 measured levels of main-group defects in bulk crystals, placed in the middle of such stacks' channels, HSE06 gave a value for 43, and was 0.13 eV off on average (7% of the gap). That missed our marks, but beat predicting no change between like cases. Against 24 measured levels of transition metals placed likewise, HSE06 was 0.18 eV off on average (13% of the gap). That passed our check. Against 9 measured levels in insulators, which are less surely assigned, HSE06 gave a value for 7, and was 0.54 eV off on average (8% of the insulator's calculated gap), mostly too low. That missed our marks, but beat predicting no change between like cases. Against 36 measured valence offsets at insulators, HSE06 was 0.73 eV off on average (36% of their size), mostly too low. That missed our marks, but beat predicting no change between like cases. HSE06's isotropic hyperfine couplings were a median of 22% from 9 measured ones. That missed our marks, but beat predicting no change between like cases. This stack's HSE06 barrier for holes from Si into amorphous HfO₂, as a mean over its interfaces, is 0.20 eV (8%) under the median of 6 laboratories' measurements, which span 0.6 eV. This stack's HSE06 barrier for electrons from the valence edge of Si into amorphous HfO₂, as a mean over its interfaces, is 0.07 eV (2%) under one laboratory's measurement. A 4×4 k-mesh moved r²SCAN's formation energies of seven defects by up to 0.03 eV (about 1%) in a stack on Si that is 12 Å wide, and a Si vacancy's by 0.18 eV (about 5%) in one of 11 Å. The search for forms had one round unless the method says two, and it can miss a lower one, above all in a glass. After one round, a harder search put some charge over 0.1 eV lower in r²SCAN in 18 of 70 random defects, by 0.55 eV on average (19% of those formation energies) and up to 1.3. After two, a third round did so in 8 of 50 others, by 0.47 eV on average (23% of those formation energies) and up to 1.0. A state with fewer than two unpaired electrons had our DFT code's light search for lower electronic states, and its standard one lowered none of 180 such states. In 139 defects, VASP's r²SCAN levels on the same structures differed by 0.02 eV on average (0.8% of the first layer's HSE06 gap). In 73 cases drawn at random, a wider search from another seed found a passivated form over 0.1 eV lower in r²SCAN for 21, by up to 3.44 eV (74% of its binding energy). In 69 cases, VASP's r²SCAN binding energy on the same structures differed by 0.03 eV on average (0.5%).", "notes": ["The lone interstitial: In HSE06's charge +1 it brings the new bonds Si36–H238 and Si43–H238. In HSE06's charge −1 it brings the new bond Si55–H238.", "With the passivant: In charge +1 the atoms ended in different forms in HSE06 and r²SCAN, so part of their difference is one of structure.", "With the passivant: In HSE06's charge +1 the unpaired carrier is diffuse, with 41% of its spin near the defect and at most 13% on any atom, and the level +1/0 lies near or past a band edge. So that may be a shallow state which this small cell confines, and whose depth it can't give.", "With the passivant: In charge +1 it lies 0.6 Å into the Si from interface 1, the upper (001) face of Si under HfO₂.", "With the passivant: In charge 0 it lies 0.6 Å into the Si from interface 1, the upper (001) face of Si under HfO₂."], "conventions": "Edges, levels and orbitals count from each functional's own valence edge of Si, where that layer comes nearest to the bare defect, though a lone interstitial inside that layer counts from the edge at its own place. A built-in field makes that edge vary with depth, which moves any energy that changes the charge. A binding energy is what it takes to remove the passivant, and a reaction energy is negative where passivation gives energy off. An energy at an edge or at mid-gap has the Fermi level there in Si, and each defect in its lowest held charge. Atoms keep their numbers in the clean stack, added ones follow those, and z runs across the layers. Each near atom is at its periodic image nearest the defect, so a bond may cross the cell's edge. An IAO charge is an atom's charge in our DFT code's intrinsic atomic orbitals.", "band_edges_eV": {"HSE06": {"Si": {"valence": 0.0, "conduction": 1.13}, "amorphous HfO₂": {"valence": -2.21, "conduction": 3.35}}, "HISS": {"Si": {"valence": 0.0, "conduction": 1.41}, "amorphous HfO₂": {"valence": -2.53, "conduction": 3.83}}, "TASK": {"Si": {"valence": 0.0, "conduction": 1.0}, "amorphous HfO₂": {"valence": -1.94, "conduction": 3.38}}, "r²SCAN": {"Si": {"valence": 0.0, "conduction": 0.76}, "amorphous HfO₂": {"valence": -1.69, "conduction": 2.75}}, "G₀W₀ from HSE06, in the bulk crystal, on HSE06's scale, with no like correction to the defect's levels": {"known_error": "G₀W₀'s edges aren't shown to be better than the hybrids'. It has no vertex terms or vibrations, its gap of Si is 1.41 eV, or 26% over the 1.12 measured at room temperature, and a start from r²SCAN made seven crystals' gaps 6 to 15% narrower.", "Si": {"valence": -0.55, "conduction": 0.86}}}, "binding_energy_eV": {"against a free H atom": {"with both in charge +1": {"HSE06": 3.47, "HISS": 3.73, "r²SCAN": 2.08}, "with both in charge 0": {"HSE06": 3.29, "r²SCAN": 3.09}, "at the valence edge": {"HSE06": 3.47, "HISS": 3.73, "r²SCAN": 3.09}, "at mid-gap": {"HSE06": 3.05, "HISS": 2.81, "r²SCAN": 2.93}, "at the conduction edge": {"HSE06": 2.49, "HISS": 1.4, "r²SCAN": 2.55}}, "against interstitial H, as found at one place 7.9 Å into the Si": {"at the valence edge, where HSE06 gives that the charge +1": {"HSE06": 2.04, "r²SCAN": 1.81}, "at mid-gap, where HSE06 gives that the charge +1": {"HSE06": 2.18, "r²SCAN": 2.03}, "at the conduction edge, where HSE06 gives that the charge −1": {"HSE06": 1.54, "r²SCAN": 1.65}}}, "reaction_energy_at_mid-gap_eV": {"exchanging atoms with H₂ molecules": {"HSE06": -0.79, "HISS": -0.54, "r²SCAN": -0.6}}, "effect on the gap of Si": {"bare, it has a deep level in the gap; with the passivant, it has a level in the gap that may be shallow, as in HSE06 its carrier is diffuse": ["HSE06"], "bare, it has a deep level in the gap; with the passivant, it has the charge +1 across the gap, as a fixed charge or an ionised donor": ["HISS", "TASK"], "bare, it has a deep level in the gap; with the passivant, it is neutral across the gap": ["r²SCAN"]}, "lowest_held_charges_as_the_Fermi_level_rises_through_that_gap": {"bare": {"HSE06": ["+1", "0", "−1"], "HISS": ["+1", "0", "−1"], "TASK": ["0", "−1"], "r²SCAN": ["0", "−1"]}, "passivated": {"HSE06": ["+1", "0"], "HISS": ["+1"], "TASK": ["+1"], "r²SCAN": ["0"]}}, "charge_transition_levels_eV": {"bare": {"+1/0": {"HSE06": 0.03, "HISS": 0.05, "TASK": -0.05, "r²SCAN": -0.03}, "0/−1": {"HSE06": 0.33, "HISS": 0.43, "TASK": 0.21, "r²SCAN": 0.22}}, "passivated": {"+1/0": {"HSE06": 0.22, "r²SCAN": -1.04}}}, "agreement_of_the_functionals": {"spread_of_the_binding_energy_at_mid-gap": "0.24 eV, or 8% of HSE06's binding energy", "all_give_the_reaction_with_the_elements_one_sign": true}, "bare_at_mid-gap_in_HSE06": [{"charge": "−1", "net_spin_moment_mu_B": 0, "atoms": [{"atom": "In238", "bonds_angstrom": {"Si74": 2.525, "Si77": 2.534, "Si93": 2.563, "Si90": 2.571}, "bond_angles_degrees": [101.4, 105.8, 112.1, 112.4, 112.6, 112.8], "iao_charge": -0.1}], "new_bonds_angstrom": {"Si74–In238": 2.53, "Si77–In238": 2.53, "Si90–In238": 2.57, "Si93–In238": 2.56}, "largest_move_of_a_host_atom_angstrom": {"within 5 Å": 0.23, "beyond": 0.23}, "included_correction_for_periodic_images_eV": 0.06}], "passivated_in_HSE06": [{"charge": "+1", "net_spin_moment_mu_B": 1, "atoms": [{"atom": "In238", "bonds_angstrom": {"Si93": 2.557, "Si90": 2.562, "Si77": 2.589, "Si74": 2.589}, "bond_angles_degrees": [98.0, 107.3, 112.3, 112.3, 113.0, 113.9], "iao_charge": -0.02}, {"atom": "H239", "bonds_angstrom": {"O177": 0.961}, "iao_charge": 0.38}, {"atom": "Hf166", "bonds_angstrom": {"O139": 2.055, "O219": 2.06, "O132": 2.068, "O226": 2.099, "O178": 2.133, "O229": 2.14}, "iao_charge": 1.55, "iao_charge_in_the_clean_stack": 1.59}, {"atom": "O177", "bonds_angstrom": {"H239": 0.961, "Hf138": 2.133, "Hf163": 2.179}, "bond_angles_degrees": [110.2, 124.4, 125.5], "iao_charge": -0.75, "iao_charge_in_the_clean_stack": -0.79}], "new_bonds_angstrom": {"Si74–In238": 2.59, "Si77–In238": 2.59, "Si90–In238": 2.56, "Si93–In238": 2.56, "O177–H239": 0.96}, "broken_bonds_angstrom": {"Hf166–O177": 3.14}, "largest_move_of_a_host_atom_angstrom": {"within 5 Å": 0.52, "beyond": 0.2}, "hirshfeld_spins": {"Si74": 0.13, "In238": 0.12, "Si77": 0.12, "Si75": 0.05}, "hyperfine_couplings_MHz": [{"atom": "In238", "isotope": "In-115", "isotropic": -106.7, "principal_values": [-176.1, -176.0, 31.8]}, {"atom": "Si74", "isotope": "Si-29", "isotropic": -25.0, "principal_values": [-68.9, -3.5, -2.6]}, {"atom": "Si77", "isotope": "Si-29", "isotropic": -29.6, "principal_values": [-68.0, -10.8, -10.0]}, {"atom": "Si75", "isotope": "Si-29", "isotropic": -11.2, "principal_values": [-28.6, -2.9, -2.2]}], "localised_orbitals": [{"eV": 0.46, "spin": "down", "filling": 0.0, "share_on_the_near_atoms": 0.39, "largest_shares": {"Si74": 0.12, "Si77": 0.11, "In238": 0.1, "Si84": 0.05}}], "included_correction_for_periodic_images_eV": -0.04}, {"charge": "0", "net_spin_moment_mu_B": 0, "atoms": [{"atom": "In238", "bonds_angstrom": {"Si74": 2.525, "Si77": 2.535, "Si93": 2.569, "Si90": 2.578}, "bond_angles_degrees": [101.1, 106.1, 112.1, 112.1, 112.7, 112.8], "iao_charge": -0.09}, {"atom": "H239", "bonds_angstrom": {"O177": 0.962}, "iao_charge": 0.38}, {"atom": "Hf166", "bonds_angstrom": {"O139": 2.052, "O219": 2.062, "O132": 2.069, "O226": 2.099, "O178": 2.14, "O229": 2.144}, "iao_charge": 1.55, "iao_charge_in_the_clean_stack": 1.59}, {"atom": "O177", "bonds_angstrom": {"H239": 0.962, "Hf138": 2.133, "Hf163": 2.181}, "bond_angles_degrees": [110.4, 124.3, 124.8], "iao_charge": -0.75, "iao_charge_in_the_clean_stack": -0.79}], "new_bonds_angstrom": {"Si74–In238": 2.53, "Si77–In238": 2.53, "Si90–In238": 2.58, "Si93–In238": 2.57, "O177–H239": 0.96}, "broken_bonds_angstrom": {"Hf166–O177": 3.11}, "largest_move_of_a_host_atom_angstrom": {"within 5 Å": 0.5, "beyond": 0.19}, "included_correction_for_periodic_images_eV": -0.19, "near_atoms_angstrom": {"O107": [0.79, -1.53, 0.74], "Si93": [0.9, 1.45, -0.85], "Si102": [1.91, -0.41, 0.15], "O105": [-1.77, 1.37, 0.95], "H239": [0.55, 0.0, 2.41], "In238": [-0.55, 0.0, -2.41], "Si90": [-1.97, -1.51, -0.87], "H113": [2.67, -0.05, 1.38], "O177": [0.12, 0.58, 3.04], "O114": [-0.16, 3.21, 1.96], "O226": [-1.3, -1.69, 3.44], "Hf138": [-1.92, 0.43, 3.62], "Si77": [0.82, -1.34, -4.06], "O139": [2.26, -1.8, 3.29], "Si74": [-1.96, 1.41, -3.96], "Hf163": [1.02, 2.4, 3.85], "Hf166": [0.53, -2.22, 4.32], "O199": [2.63, 1.11, 3.99], "O219": [1.42, -0.81, 5.53], "O132": [-0.43, -4.04, 4.15], "O229": [-0.58, -2.35, 6.14], "O178": [1.71, -3.68, 5.35]}}], "hydrogen's_vibrations_in_r²SCAN": {"charge": "0", "stretches_with_only_that_bond's_atoms_moving_per_cm": [{"bond": "O177–H239", "length_angstrom": 0.966, "with_H": {"harmonic": 3722, "anharmonic_fundamental": 3529}, "with_D": {"harmonic": 2710, "anharmonic_fundamental": 2607}}], "harmonic_modes_of_its_H_with_all_other_atoms_held_per_cm": [516, 794, 3612], "their_zero_point_energy_eV": {"H": 0.305, "D": 0.216}}, "higher_forms_with_the_passivant": {"charge +1": {"HSE06": [{"eV_higher": 1.32, "net_spin_moment_mu_B": 1, "new_bonds_angstrom": {"Si74–In238": 2.57, "Si77–In238": 2.53, "Si90–In238": 2.51, "Si93–H239": 1.52, "In238–H239": 1.95}}]}, "charge 0": {"r²SCAN": [{"eV_higher": 0.95, "net_spin_moment_mu_B": 0, "new_bonds_angstrom": {"Si74–In238": 2.52, "Si77–In238": 2.49, "Si90–In238": 2.53, "Si93–H239": 1.52, "In238–H239": 1.95}}, {"eV_higher": 1.02, "net_spin_moment_mu_B": 0, "new_bonds_angstrom": {"Si74–In238": 2.5, "Si77–H239": 1.51, "Si90–In238": 2.55, "Si93–In238": 2.55, "In238–H239": 1.88}}, {"eV_higher": 1.42, "net_spin_moment_mu_B": 0, "new_bonds_angstrom": {"Si74–In238": 2.53, "Si77–In238": 2.53, "Si90–In238": 2.57, "Si93–In238": 2.57, "O107–H239": 1.06}}, {"eV_higher": 1.66, "net_spin_moment_mu_B": 0, "new_bonds_angstrom": {"Si74–In238": 2.52, "Si77–In238": 2.54, "Si78–H239": 1.61, "Si88–H239": 1.6, "Si90–In238": 2.57, "Si93–In238": 2.57}, "broken_bonds_angstrom": {"Si78–Si88": 3.13}}, {"eV_higher": 2.65, "net_spin_moment_mu_B": 0, "new_bonds_angstrom": {"Si74–In238": 2.55, "Si77–In238": 2.57, "Si79–H239": 1.58, "Si90–In238": 2.56, "Si93–In238": 2.56}}]}}, "charges_tried_and_not_held_with_the_passivant": {"HISS": {"0": "the charge or a change of bonds went elsewhere in the stack"}, "TASK": {"0": "the charge or a change of bonds went elsewhere in the stack"}, "r²SCAN": {"+2": "a hole lay in the stack's own filled states, wholly or in part"}}, "run_times": ["r²SCAN relaxation in our DFT code, 27 runs (237 to 238 atoms): 115 to 728 s each on 16 vCPUs (AMD EPYC, Intel Xeon).", "search of the defect's forms with the learned potential PET-MAD, 6 runs (237 to 238 atoms): 250 to 570 s each on 16 vCPUs (AMD EPYC, Intel Xeon).", "r²SCAN single point with a search for lower states in our DFT code, 4 runs (237 to 238 atoms): 243 to 1,078 s each on 16 vCPUs (AMD EPYC, Intel Xeon).", "r²SCAN rough single points on the proposed forms in our DFT code, 12 runs (237 to 238 atoms): 112 to 586 s each on 16 vCPUs (AMD EPYC, Intel Xeon, Intel Xeon 6975P-C).", "r²SCAN relaxation in our DFT code, 47 runs (237 to 238 atoms): 13 to 38 s each on one H100.", "relaxations with a learned potential, and not DFT, 20 runs (237 to 238 atoms): 4 to 15 s each on one shared H100.", "r²SCAN single point with a search for lower states in our DFT code, 8 runs (237 to 238 atoms): 16 to 22 s each on one H100.", "HSE06 relaxation in our DFT code (237 atoms): 712 s on 16 vCPUs (AMD EPYC).", "HSE06 single point with a search for lower states in our DFT code (237 atoms): 1,194 s on 32 vCPUs (AMD EPYC).", "HSE06 relaxation in our DFT code, 7 runs (237 to 238 atoms): 22 to 41 s each on one H100.", "HSE06 single point with a search for lower states in our DFT code, 5 runs (237 to 238 atoms): 55 to 63 s each on one H100.", "HISS single point with a search for lower states in our DFT code, 5 runs (237 to 238 atoms): 75 to 89 s each on one H100.", "HISS single point with a search for lower states in our DFT code (237 atoms): 1,365 s on 32 vCPUs (AMD EPYC).", "TASK single point with a search for lower states in our DFT code, 5 runs (237 to 238 atoms): 16 to 23 s each on one H100.", "TASK single point with a search for lower states in our DFT code (237 atoms): 240 s on 16 vCPUs (AMD EPYC).", "r²SCAN displacements of hydrogen in our DFT code (238 atoms): 953 s on 16 vCPUs (AMD EPYC 9755).", "HSE06 relaxation in our DFT code, 6 runs (238 atoms): 20 to 39 s each on one H200.", "HSE06 single point with a search for lower states in our DFT code, 3 runs (238 atoms): 57 to 67 s each on one H200."]}